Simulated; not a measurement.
{"formula": "CaAg2V4O12", "space_group": "P4/nbm", "property": "Seebeck coefficient against doping and temperature", "of": {"carriers": "electrons"}, "method": {"name": "Boltzmann equation at a constant relaxation time, on r²SCAN's bands with spin–orbit coupling", "program": "The DFT code and BoltzTraP2 26.3.1", "known_error": "In our only tests with gaps over 1 eV in r²SCAN, on three oxides and TiCoSb, whose gaps reach 2.2 eV, it fell short of all 14 measured coefficients, typically by a third. Our checks add no k-points between the lines that a note describes, so a value can occasionally be off by several times what they show, above all where many bands cross near an edge, as in a supercell."}, "notes": ["Each mass is that of one parabolic band with as many electrons and the same conductivity or Seebeck coefficient.", "The values without an axis are for grains of all orientations side by side.", "While one sign of carrier conducts, the coefficient depends on how the relaxation time changes with energy, and not on its length. The second set of values has scattering in proportion to the density of states, which in doped crystals missed measurements by more, nearly always falling short, and sometimes had the wrong sign.", "Doping only moves the Fermi level in the static crystal's bands, which is crude at 10²¹ per cm³. Phonon drag and polarons are left out, and whether the crystal can be so doped or so heated isn't calculated.", "The remaining notes are on the crystal's structure and ground state.", "r²SCAN puts Cu's and Ag's filled d levels too high, so such a compound's gap is typically 0.8 to 1.5 eV too narrow, and can close."], "caution": "Some of these results are doubtful; see the notes after them.", "values": {"net_doping_per_cm3": [1e+18, 1e+19, 1e+20, 1e+21], "seebeck_coefficient_microvolt_per_K": {"300 K": [-725, -526, -328, -129], "600 K": [-776, -577, -379, -179], "900 K": [-806, -608, -409, -210]}, "seebeck_coefficient_with_scattering_by_density_of_states_microvolt_per_K": {"300 K": [-669, -471, -276, -102], "600 K": [-748, -550, -352, -155], "900 K": [-785, -587, -389, -190]}, "seebeck_coefficient_by_axis_microvolt_per_K": {"a": {"300 K": [-731, -532, -334, -138], "600 K": [-781, -583, -384, -184], "900 K": [-809, -611, -413, -213]}, "c": {"300 K": [-717, -519, -320, -117], "600 K": [-767, -568, -370, -170], "900 K": [-800, -602, -404, -204]}}, "conductivity_over_relaxation_time_1e18_per_ohm_m_s": {"300 K": [0.0042, 0.042, 0.41, 3.4], "600 K": [0.0023, 0.023, 0.23, 2.0], "900 K": [0.0015, 0.015, 0.15, 1.3]}, "conductivity_over_relaxation_time_by_axis_1e18_per_ohm_m_s": {"a": {"300 K": [0.0036, 0.036, 0.35, 3.0], "600 K": [0.0021, 0.021, 0.2, 1.8], "900 K": [0.0014, 0.014, 0.13, 1.2]}, "c": {"300 K": [0.0055, 0.055, 0.53, 4.3], "600 K": [0.0028, 0.028, 0.27, 2.3], "900 K": [0.0017, 0.017, 0.17, 1.5]}}, "undoped_seebeck_coefficient_microvolt_per_K": {"900 K": null}, "undoped_seebeck_coefficient_with_scattering_by_density_of_states_microvolt_per_K": {"900 K": 295}, "undoped_seebeck_coefficient_by_axis_microvolt_per_K": {"a": {"900 K": null}, "c": {"900 K": null}}, "undoped_conductivity_over_relaxation_time_1e18_per_ohm_m_s": {"900 K": 2.4e-05}, "undoped_conductivity_over_relaxation_time_by_axis_1e18_per_ohm_m_s": {"a": {"900 K": 2.3e-05}, "c": {"900 K": 2.6e-05}}, "undoped_carriers_of_each_sign_per_cm3": {"900 K": 8200000000000000.0}, "fermi_level_above_the_conduction_band_bottom_eV": {"300 K": [-0.16, -0.1, -0.04, 0.03], "600 K": [-0.39, -0.27, -0.15, -0.02], "900 K": [-0.62, -0.45, -0.27, -0.08]}, "conductivity_mass_in_electron_masses": {"300 K": [6.7, 6.7, 6.8, 8.2], "600 K": [12, 12, 12, 14], "900 K": [19, 19, 19, 21]}, "seebeck_mass_in_electron_masses": {"300 K": [6.0, 6.0, 5.9, 5.0], "600 K": [4.4, 4.4, 4.4, 4.0], "900 K": [3.8, 3.8, 3.7, 3.5]}, "highest_power_factor_over_relaxation_time_1e10_W_per_m_K2_s": {"300 K": 6.8, "600 K": 6.4, "900 K": 5.8}, "doping_at_that_power_factor_per_cm3": {"300 K": 5e+20, "600 K": 8e+20, "900 K": 1e+21}, "seebeck_coefficient_at_that_power_factor_microvolt_per_K": {"300 K": -193, "600 K": -199, "900 K": -210}, "gap_of_these_bands_eV": 1.97}, "structure": {"origin_choice": 2, "cell": {"a": 10.337, "c": 4.972}, "sites": [["Ag", "4e", 0, 0, 0], ["Ca", "2a", 0.25, 0.25, 0], ["V", "8l", 0.5267, 0.25, 0.5], ["O", "8m", 0.1299, 0.8701, 0.353], ["O", "16n", 0.0606, 0.1815, 0.2596]], "relaxed_in": "r²SCAN", "starting_structure": "a calculated one from the Materials Project"}, "ground_state": {"method": "r²SCAN", "program": "dft", "energy_above_hull_meV_per_atom": 0, "magnetic_order": "none"}, "notes_on_the_results": {"notes": ["The electrons are so heavy that they may hop rather than move in bands, which the calculation assumes.", "The bands have a gap of 1.97 eV, against a gap of 2.00 eV without spin–orbit coupling.", "Within 0.3 eV of their bottom, the conduction bands have minima at Γ (one valley), at Z (one valley, 0.01 eV higher), at a point near k = (0.5, 0.5, 0.31) (2 valleys, 0.02 eV higher), at R (2 valleys, 0.07 eV higher) and further off at other points. Here k is in the reciprocal axes of the conventional cell. Valleys with a barrier of under 15 meV between them count as one. Where two bands cross, the interpolation can make the crossing look like a valley.", "The sums count the calculated bands' states within 1.2 eV of the band edges, with BoltzTraP2's limit on the Fermi function's argument (fd._FD_XMAX) set to 60. For the second set, our script finds the mean squared velocity at each energy in bins of 0.005 meV, on up to eight randomly shifted k-meshes.", "BoltzTraP2 interpolated the bands from 145 k-points that symmetry leaves distinct, and misses further points near the edges by about 1 meV. The crystal's lattice planes lie up to 10.3 Å apart, so each k-point near a band edge was put on a line of 12 across the zone, at right angles to those planes. As a check, the sums were repeated with lines of half as many, with other random shifts. That changes the given tables of Seebeck coefficients and conductivities by 5% or less, with a coefficient's size taken as at least 86 μV/K and at most 500. Any that it changes by over 5%, or doesn't give, is null, as is an axis's coefficient wherever its conductivity is. So is any mass or power factor that rests on one, or itself changes by over 10%, or whose best doping isn't settled.", "The undoped values hang on the gap, and the coefficient above all on the assumption that electrons and holes have the same relaxation time. At 900 K they hold only for a perfect crystal, since a real one's defects can outnumber so few carriers. At 300 and 600 K so few carriers cross the gap that they aren't given.", "The highest power factor is sought among the dopings of 10¹⁷ to 10²¹ per cm³ that give the coefficient the carriers' own sign, and leave the Fermi level within 0.5 eV of the gap. At 900 K it is still rising at one of those limits."]}, "run_times": {"this_property": ["r²SCAN+SOC single point with band energies, 2 runs (38 atoms, 24 k-points): 71 s (bands at 15 k-points) and 2.8 min (bands at 54 k-points) on 16 vCPUs (Intel Xeon).", "r²SCAN+SOC single point with band energies (38 atoms, 24 k-points, bands at 110 k-points): 6.4 min on 16 vCPUs (Intel Xeon).", "BoltzTraP2, band interpolation and Boltzmann transport, 2 runs (38 atoms, 28 bands): 14 s (65 irreducible k-points) and 15 s (145 irreducible k-points) on 4 vCPUs (AMD EPYC).", "BoltzTraP2, band interpolation and search for valleys (38 atoms, 28 bands, 41 irreducible k-points): 4 s on 4 vCPUs (AMD EPYC).", "Together these used 2.8 vCPU-hours."]}}